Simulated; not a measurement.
{"formula": "PrBi2O4I", "space_group": "P4/mmm", "property": "lattice thermal conductivity", "of": {"temperature_K": 300}, "method": {"name": "the phonons' Boltzmann equation with three-phonon, four-phonon and isotope scattering, and wave-like tunnelling between branches, on forces from r²SCAN", "program": "Our DFT code, phono3py 4.13 and FourPhonon 1.3, with our own scripts for the force constants", "known_error": "In our test of r²SCAN near 300 K on 44 crystals that are bonded in three dimensions, it lay typically 13% above single crystals' measured values and 50% above polycrystals', and one in ten was off by a factor of 2."}, "notes": ["The conductivity is a mean over directions, for the perfect lattice as it is at 0 K, whether or not that survives to this temperature.", "The force constants were fitted to the forces in 90 randomly displaced supercells, with Born charges found by perturbation theory in our DFT code with r²SCAN.", "The strongest bonds set the cubic forces' share, which says little of a loosely held atom.", "The carriers' medians are weighted by the heat that each mode carries, and that of the free path needn't be the product of the other two. These medians follow whichever modes still carry the heat, so more scattering can raise them.", "The carriers' speed along a direction is only its part that way, and the figures that name no direction are of the mean.", "Branches are counted from the lowest at each wavevector.", "The phonons' mesh has 1,125 wavevectors, and a listed mode's share of the heat is that of all its equivalent wavevectors together. The modes nearest Γ also stand for the longer waves that the mesh misses, so their shares, and those of the lowest frequencies, depend on the mesh. The four-phonon rates are sampled at random, so the lifetime and share of a mode that is scattered mostly that way can be far off.", "Tunnelling between branches is in the conductivity, and is left out of the shares of the heat and of the medians.", "The 4f levels of Pr, which scatter phonons and hold heat in a real crystal, are left out.", "Wavevectors q are in the reciprocal axes of the conventional cell.", "The vibrations are calculated without spin–orbit coupling, which can shift them with such heavy atoms.", "Our tests of these vibrations against measurement had no crystal with a partly filled 4f shell in the core.", "The remaining notes are on the crystal's structure and ground state.", "Pr is calculated as trivalent, with its 4f electrons held in the core, so their moment and levels are left out. Its PAW file is pslibrary's, regenerated with an added f projector that was set by agreement with VASP.", "Pr's filled 4f level can really lie above the anions' bands, and narrow the gap greatly.", "The gap in r²SCAN is typically 20 to 30% too narrow, by our tests.", "With spin–orbit coupling a gap in r²SCAN is usually too narrow, so it needn't be nearer the real one than the gap without.", "The ground state's values with spin–orbit coupling are our DFT code's without it, plus the changes that VASP finds in r²SCAN, since our DFT code can't add it with our PAW files that hold 4f electrons in the core."], "caution": "The crystal's structure or ground state is in some doubt; see the notes after the results.", "values": {"conductivity_W_per_m_K": 5.1, "conductivity_by_axis_W_per_m_K": {"a": 7.1, "b": 7.1, "c": 1.3}, "isotopically_pure_conductivity_W_per_m_K": 5.1, "conductivity_in_100_nm_grains_W_per_m_K": 3.9, "conductivity_by_axis_within_one_100_nm_grain_W_per_m_K": {"a": 5.5, "b": 5.5, "c": 0.75}, "frequency_below_which_heat_is_carried_in_100_nm_grains_cm-1": {"50%": 70, "90%": 281}, "percent_of_heat_by_the_lowest_three_branches_in_100_nm_grains": 45, "lattice_thermal_diffusivity_mm2_per_s": 2.8, "isochoric_heat_capacity_MJ_per_m3_K": 1.86, "heat_carriers": {"median_free_path_nm": 17, "median_speed_km_per_s": 1.9, "median_lifetime_ps": 11, "percent_of_heat_capacity_that_carries_half_the_heat": 4.6}, "heat_carriers_along_the_best_direction": {"median_speed_km_per_s": 1.6, "median_lifetime_ps": 10, "percent_of_heat_capacity_that_carries_half_the_heat": 3.4}, "heat_carriers_along_the_worst_direction": {"median_speed_km_per_s": 1.7, "median_lifetime_ps": 33, "percent_of_heat_capacity_that_carries_half_the_heat": 0.14}, "frequency_below_which_heat_is_carried_cm-1": {"50%": 61, "90%": 181}, "percent_of_heat_by_frequency_cm-1": {"0 to 50": 40, "50 to 100": 40, "100 to 150": 7, "150 to 200": 3, "200 to 250": 1, "250 to 300": 3, "300 to 350": 3, "over 350": 3}, "percent_of_heat_by_branch": {"1": 14, "2": 24, "3": 17, "4": 6, "5": 6, "6": 5, "7 to 24": 27}, "modes_that_carry_the_most_heat": [{"branch": 2, "at": "q = (1/15, 0, 0)", "equivalent_wavevectors": 4, "frequency_cm-1": 16, "speed_km_per_s": 2.7, "lifetime_ps": 180, "percent_of_heat": 4.4}, {"branch": 3, "at": "q = (1/15, 0, 0)", "equivalent_wavevectors": 4, "frequency_cm-1": 24, "speed_km_per_s": 4.3, "lifetime_ps": 44, "percent_of_heat": 2.5}, {"branch": 1, "at": "q = (1/15, 0, 1/5)", "equivalent_wavevectors": 8, "frequency_cm-1": 19, "speed_km_per_s": 2.0, "lifetime_ps": 77, "percent_of_heat": 2.1}, {"branch": 3, "at": "q = (1/15, 0, 1/5)", "equivalent_wavevectors": 8, "frequency_cm-1": 30, "speed_km_per_s": 3.2, "lifetime_ps": 27, "percent_of_heat": 1.8}, {"branch": 3, "at": "q = (1/15, 1/15, 1/5)", "equivalent_wavevectors": 8, "frequency_cm-1": 39, "speed_km_per_s": 3.5, "lifetime_ps": 23, "percent_of_heat": 1.6}, {"branch": 3, "at": "q = (1/15, 1/15, 0)", "equivalent_wavevectors": 4, "frequency_cm-1": 36, "speed_km_per_s": 4.0, "lifetime_ps": 32, "percent_of_heat": 1.5}, {"branch": 2, "at": "q = (1/15, 1/15, 0)", "equivalent_wavevectors": 4, "frequency_cm-1": 18, "speed_km_per_s": 2.2, "lifetime_ps": 98, "percent_of_heat": 1.4}, {"branch": 2, "at": "q = (2/15, 1/15, 1/5)", "equivalent_wavevectors": 16, "frequency_cm-1": 32, "speed_km_per_s": 2.1, "lifetime_ps": 32, "percent_of_heat": 1.4}], "heat_capacity_weighted_anharmonic_linewidth_percent_of_frequency": 3.3, "cubic_forces_at_classical_thermal_displacements_percent_of_harmonic": 16, "four_phonon_percent_of_heat_carrying_phonons_scattering": 17, "tunnelling_percent_of_conductivity": 4}, "structure": {"cell": {"a": 3.993, "c": 9.766}, "sites": [["Pr", "1a", 0, 0, 0], ["Bi", "2h", 0.5, 0.5, 0.2598], ["O", "4i", 0, 0.5, 0.1519], ["I", "1b", 0, 0, 0.5]], "relaxed_in": "r²SCAN", "starting_structure": "a measured one from the Crystallography Open Database"}, "ground_state": {"method": "r²SCAN", "program": "our DFT code", "energy_above_hull_meV_per_atom": 0, "magnetic_order_without_4f_moments": "none"}, "notes_on_the_results": {"notes": ["The conductivity would be 30% higher without four-phonon scattering, and 2% lower in the relaxation-time approximation.", "Our own correction for the longest sound waves, which phono3py's mesh samples poorly, gives 7% of the conductivity.", "The grains' walls are taken to scatter every phonon. The conductivity in grains includes 0.21 W/(m K) of tunnelling, which was calculated again with the walls' scattering added to the modes' widths. The values by axis within one grain include tunnelling.", "Tunnelling isn't calculated again for the mean values without four-phonon scattering and with one isotope of each element, but is held at 0.20 W/(m K).", "By the fitted force constants, the lowest optical mode at Γ is 50 cm⁻¹, moving the atoms mostly perpendicular to c, with 82% of its kinetic energy on I and 17% on Bi; and the lowest mode of the waves that double the cell, at Z, is 26 cm⁻¹, moving the atoms mostly perpendicular to c, with 71% of its kinetic energy on Bi and 21% on Pr. Under 40 cm⁻¹ the fit can be off by tens of cm⁻¹, and can hide a weak instability. A mode can be low because its atoms are heavy, so these shares needn't show which atom is held most loosely.", "A separate calculation of its harmonic spectrum, by frozen waves, found no imaginary mode at its own wavevectors.", "The remaining notes are on the crystal's structure and ground state.", "The ground state's band edges weren't searched for again with spin–orbit coupling, so its gap with that may be too wide."]}, "run_times": {"this_property": ["Drawing of randomly displaced supercells: 1 s on 4 vCPUs (AMD EPYC).", "Our DFT code, r²SCAN single point, 82 runs: from 15 s (24 atoms, 12 k-points) to 46 s (40 atoms, 8 k-points) on 4 vCPUs (AMD EPYC), summing to 42 min.", "Our DFT code, r²SCAN single point, 12 runs: from 9 s (24 atoms, 36 k-points) to 26 s (40 atoms, 3×3×3 k-mesh) on 16 vCPUs (AMD EPYC), summing to 3.2 min.", "Our DFT code, r²SCAN DFPT permittivity and Born charges with their ground state (8 atoms, 100 k-points, 400-point k-mesh for the field's response in a reduced basis, 864-point k-mesh for the sum of the electric susceptibility): 2.2 min on 4 vCPUs (AMD EPYC).", "phono3py and FourPhonon, phonon Boltzmann transport with three-phonon scattering and randomly sampled four-phonon processes, after a fit of force constants to given forces (8 atoms, 1,125 three-phonon q-points): 1.9 min on 16 vCPUs (Intel Xeon).", "Together these used 4.3 vCPU-hours."]}}